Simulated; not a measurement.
{"formula": "CuInSn", "space_group": "F-43m", "property": "Bader charges", "method": {"name": "r²SCAN, with Bader's analysis of the density", "program": "our DFT code", "known_error": "In our tests on over 100 crystals, our DFT code's and VASP's mean charges of an element differed by 0.01 e in the median, and by about 0.3 e at most, in perchlorates, where our DFT code's match a calculation with all the electrons."}, "notes": ["A Bader charge is not an oxidation state: in a salt it's usually smaller, and in an alloy it also counts how the atoms share the space.", "Our own script averages the atoms' charges, and gives any maximum of the density on a bond between two like atoms of a non-metal or metalloid to those atoms.", "Electrons between the atoms, as in an electride, count as an atom's unless the density has a maximum there.", "The values leave out spin–orbit coupling.", "The remaining notes are on the crystal's structure and ground state.", "r²SCAN puts grey tin, the reference for Sn, about 0.1 eV per atom too far below white tin, the metal (against the real difference in Mehl et al., arXiv:2010.07168). So a metal's formation energy can be about 0.1 eV too high for each Sn atom, as our fit to measured intermetallics also finds, with a wide scatter. That changes its energy above the hull only where elemental Sn is a competing phase."], "values": {"mean_charges_e": {"Cu": -0.37, "In": 0.33, "Sn": 0.04}, "mean_basin_volumes_Å3": {"Cu": 16.1, "In": 22.2, "Sn": 25.7}}, "structure": {"cell": {"a": 6.35}, "sites": [["Cu", "4a", 0, 0, 0], ["In", "4c", 0.25, 0.25, 0.25], ["Sn", "4d", 0.75, 0.75, 0.75]], "relaxed_in": "r²SCAN", "starting_structure": "a calculated one from the Alexandria database"}, "ground_state": {"method": "r²SCAN", "program": "our DFT code", "energy_above_hull_meV_per_atom": 26, "magnetic_order": "none"}, "run_times": {"this_property": ["Our DFT code, r²SCAN single point with Bader charges (3 atoms, 15×15×15 k-mesh): 12 s on 4 vCPUs (AMD EPYC)."]}}